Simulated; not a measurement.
{"formula": "BaSrAu3", "space_group": "Cmcm", "property": "orbital make-up of the electronic states", "method": {"name": "r²SCAN, with Löwdin's projections of the states", "program": "our DFT code", "known_error": "In our tests on 61 crystals, our DFT code and VASP agreed within 0.05 eV on a centre and 1 point on a share nine times in ten, but another choice of orbitals often changes a share by 10 to 60% of itself, and typically moves a centre by 0.1 eV, or by 0.3 for an early metal's d and 0.7 for a metal's p."}, "notes": ["Our DFT code projects the states on free atoms' orbitals, made orthogonal by Löwdin's method, and our own script averages over energy, so counts and shares are approximate.", "A shell's centre is the mean energy of the middle 80% of its filled states, over all its element's atoms, and its marks are the means around their 10% and 90% points. Its count includes its share of the bonds, so a formally empty shell has one too.", "Energies are from the Fermi level, and states are counted down to −12 eV, or −17 for Ba 5p. A shell may have gaps between its marks, so its centre is a mean and needn't be a level. Weight in a distant band can pull a mark far out, and the centre too.", "Densities of states are of both spins, and are converged to about 5%, except beside narrow peaks and in dips. Those at the Fermi level are averaged over about 0.1 eV, so beside a steep edge they take in its tail.", "The empty d shells of Ba and Sr are projected on for the shares, and not for the counts.", "The d shells of Ba and Sr are wide enough to take in part of the neighbours' states, so their weight at the Fermi level can be too high.", "These states are calculated without spin–orbit coupling, which would split Au 5d and Ba 5p."], "caution": "Some of these results are doubtful; see the notes after them.", "structure": {"cell": {"a": 4.245, "b": 29.002, "c": 4.706}, "sites": [["Ba", "4c", 0, 0.0724, 0.25], ["Sr", "4c", 0, 0.7956, 0.25], ["Au", "4c", 0, 0.3776, 0.25], ["Au", "4c", 0, 0.4742, 0.25], ["Au", "4c", 0, 0.6814, 0.25]], "relaxed_in": "r²SCAN", "starting_structure": "a calculated one from the Alexandria database"}, "values": {"filled_shells": {"Ba 5p": {"electrons_per_atom": 6.0, "centre_eV": -14.07, "lower_mark_eV": -14.2, "upper_mark_eV": -13.9}, "Au 5d": {"electrons_per_atom": 9.8, "centre_eV": -4.48, "lower_mark_eV": -5.5, "upper_mark_eV": -3.4}}, "states_at_the_fermi_level_per_eV_per_atom": 0.41, "mean_states_per_eV_per_atom_in_ranges_from_the_fermi_level": {"−1.5 to 0 eV": 0.26, "−0.3 to 0 eV": 0.44, "0 to 0.3 eV": 0.41, "0 to 1.5 eV": 0.65}, "shares_at_the_fermi_level_percent": {"Ba 5d": 25, "Sr 4d": 24, "Au 5d": 6, "the rest": 45}, "states_at_the_fermi_level_per_eV_per_atom_of_its_element": {"Ba 5d": 0.51, "Sr 4d": 0.51, "Au 5d": 0.038}}, "ground_state": {"method": "r²SCAN", "program": "our DFT code", "energy_above_hull_meV_per_atom": 6, "magnetic_order": "none"}, "notes_on_the_results": {"notes": ["Within 1.5 eV of the Fermi level the density of states, per eV and atom and averaged over about 0.1 eV, is highest (0.87) at +1.20 eV. Within 1.5 eV of the Fermi level it is lowest (0.13) at −1.15 eV.", "The rest of the states lies in shells that aren't named, such as most elements' outer s, or in no orbital, as between the atoms. At the Fermi level it is so large that the named shells are a poor description. Most metals' empty p shells aren't projected on, so their neighbours' counts and shares take in part of that weight."]}, "run_times": {"this_property": ["Our DFT code, r²SCAN single point with density of states, 2 runs (10 atoms, 648 k-points, 3,584-point k-mesh for the density of states): 71 to 95 s each on 16 vCPUs (AMD EPYC).", "Of these, the runs added for the analysis of the shells (methods run: r²SCAN) used 19 vCPU-minutes.", "Of these, the runs added for the analysis of the Fermi level (methods run: r²SCAN) used 25 vCPU-minutes.", "A calculation may also rest on runs that weren't added for it."]}}